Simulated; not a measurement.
{"formula": "W2Ru5SiB2", "space_group": "P4/mbm", "property": "relaxed structure and formation energy", "method": {"name": "r²SCAN", "program": "dft", "known_error": "On alloys and other crystals with few anions or none in our tests, it missed measured formation enthalpies by 0.05 eV per atom and volumes by 1.5% on average. Its competing phases and elements may have used any of our builds. Put on one zero, their energies agreed within 0.13 meV per atom in nine of ten, but about one magnetic run in fifty ended in another state."}, "notes": ["A learned potential took the relaxation's first steps, and DFT finished it. No distortion of lower symmetry was looked for, except any that an order of spins or orbitals brings, so the crystal may be unstable against one.", "The values with spin–orbit coupling rest on a further run, with no atom moved. All the others leave it out.", "The hull is built from a list of measured and predicted phases of these elements, in the same method. Most of those were relaxed by a learned potential and then loosely by DFT, which in a few left the potential's cell as it was.", "In our tests the cohesive energies of 22 transition metals missed by 0.4 eV per atom on average, and a compound carries its elements' errors in proportion.", "The states at the Fermi level are averaged over about 0.1 eV.", "A label such as Ru1 counts that element's sites, in the structure's order.", "Our list of phases has no other structure of this formula, so none was compared."], "structure": {"cell": {"a": 9.207, "c": 2.861}, "sites": [["W", "4g", 0.1789, 0.6789, 0], ["Ru", "2c", 0, 0.5, 0.5], ["Ru", "8j", 0.0637, 0.2099, 0.5], ["Si", "2a", 0, 0, 0], ["B", "4g", 0.374, 0.874, 0]], "relaxed_in": "r²SCAN", "before_relaxation": {"source": "a calculated one from the Alexandria database", "space_group": "P4/mbm", "cell": {"a": 9.284, "c": 2.88}, "sites": [["W", "4g", 0.1796, 0.6796, 0], ["Ru", "2c", 0, 0.5, 0.5], ["Ru", "8j", 0.0625, 0.2098, 0.5], ["Si", "2a", 0, 0, 0], ["B", "4g", 0.3741, 0.8741, 0]]}}, "values": {"formation_energy_eV_per_atom": -0.398, "energy_above_hull_meV_per_atom": 0, "cohesive_energy_eV_per_atom": 6.85, "band_gap_eV": 0.0, "states_at_fermi_level_per_eV_per_atom": 0.37, "unenhanced_sommerfeld_coefficient_mJ_per_K2_per_mol_of_atoms": 0.87, "density_g_per_cm3": 12.64, "volume_Å3_per_atom": 12.13, "magnetic_order": "none", "formation_energy_with_spin_orbit_eV_per_atom": -0.391, "band_gap_with_spin_orbit_eV": 0.0, "states_at_fermi_level_with_spin_orbit_per_eV_per_atom": 0.36, "dimensions_of_bonding": 3, "is_polar": false, "nearest_neighbours_Å": {"Ru–B": 2.16, "Ru–Si": 2.47, "W–B": 2.54}, "neighbours": {"W": "3 B (1 at 2.54 and 2 at 2.85 Å), 10 Ru (2 at 2.73, 4 at 2.78 and 4 at 2.84 Å) and 2 W at 2.86 Å", "Ru1": "4 B at 2.18 Å, 4 W at 2.73 Å and 6 Ru (4 at 2.73 and 2 at 2.86 Å)", "Ru2": "2 B at 2.16 Å (83° apart), 2 Si at 2.47 Å, 6 Ru (1 at 2.73, 4 at 2.86 and 1 at 2.95 Å) and 4 W (2 at 2.78 and 2 at 2.84 Å)", "Si": "8 Ru at 2.47 Å and 2 Si at 2.86 Å", "B": "6 Ru (4 at 2.16 and 2 at 2.18 Å) and 3 W (1 at 2.54 and 2 at 2.85 Å)"}, "shortest_distances_of_other_pairs_Å": {"W–Si": 3.38}, "lowest_mixture_of_other_formulas": [{"formula": "WRu2B", "space_group": "C2/m", "share_of_atoms": 0.8, "formation_energy_eV_per_atom": -0.222, "structure_is_from": "our own calculations"}, {"formula": "RuSi", "space_group": "P2_13", "share_of_atoms": 0.2, "formation_energy_eV_per_atom": -0.66, "structure_is_from": "the Materials Project"}], "energy_above_that_mixture_meV_per_atom": -89}, "notes_on_the_results": {"notes": ["The formation energy is relative to bcc W, hcp Ru, diamond Si and α-rhombohedral B.", "The relaxed crystal is itself among the listed phases, one from Alexandria.", "No lower state came from starting with parallel or opposed spins."]}, "run_times": {"relaxation_and_ground_state": ["The learned potential PET-MAD, first guess at the structure, which DFT may not use (20 atoms): 9 s on 4 vCPUs (Intel Xeon).", "r²SCAN single point, 7 runs (20 atoms): from 12 s (126 k-points, light settings) to 27 s (126 k-points, spin-polarised, light settings) on 4 vCPUs (AMD EPYC), summing to 2.1 min.", "r²SCAN single point, 6 runs: from 10 s (20 atoms, 352 k-points) to 21 s (40 atoms, 72 k-points, spin-polarised, light settings) on 16 vCPUs (AMD EPYC), summing to 1.7 min.", "r²SCAN relaxation (20 atoms, 144 k-points, 5 steps): 6 s on 16 vCPUs (AMD EPYC).", "r²SCAN single point with band energies (20 atoms, 180 k-points, bands at 120 k-points): 15 s on 16 vCPUs (AMD EPYC).", "r²SCAN single point with density of states (20 atoms, 108 k-points, 864-point k-mesh for the density of states): 14 s on 16 vCPUs (AMD EPYC).", "r²SCAN+SOC single point with density of states (20 atoms, 108 k-points, 864-point k-mesh for the density of states): 47 s on 16 vCPUs (AMD EPYC).", "Together these used 58 vCPU-minutes."]}}